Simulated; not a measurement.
{"material": "amorphous SiO₂/largely crystalline HfO₂ with an oxide layer of Th, at 10.9×10¹⁴ cations/cm²", "family": "thinner and thicker dipole layers between amorphous silica and largely crystalline hafnia", "design": {"dopant": "Th", "codopant": null, "share": 50, "cations": 12}, "added_cations_1e14_per_cm2": {"Th": 10.88}, "method": "Learned potentials made this structure. NEP89 quenched the two films, and PET-MAD relaxed them, and then, with every mass set to 25 u, melted the middle of the stack at 5000 K, held it at 3200 K for 4.5 ps, cooled it to 1400 K in 9 ps and then to 100 K, and relaxed it. r²SCAN at 500 eV (PAW, Γ point, dipole correction) then relaxed it for up to 12 steps, towards 0.12 eV/Å. Atoms tagged 0 stayed where the potentials put them, and those tagged 2 moved as one body. The undoped stacks' and crystalline oxides' values were calculated beforehand in the DFT code, with the same PAW files. A threshold shift is the vacuum step of a blank, which is the same stack with a layer of HfO₂, less this stack's. The blank's layer has as many cations as this one. What HSE06 adds to the blank is taken from a blank with eight. No cell was tested for whether bonds still join the silica to the hafnia.", "check_against_measurements": "At this dose the method failed its check. With La, Al and Y, mean shifts from the blank were 0.37 V off, where predicting no shift gives 0.29, though the three came out in the measured order. From the stack with no layer, which wasn't the check's zero, they were 0.20 V off. The measured values were interpolated or scaled from other doses, and the other elements and quantities are unchecked at this one. No measured shift was compared for Th.", "limits": "There is no silicon channel, gate metal or fixed charge, and the layer was put at the interface by hand. The potentials have no explicit long-range electrostatics. PET-MAD's energies favour large dipoles more than r²SCAN's do, so it probably exaggerates differences between layers. The slab's free faces can set its gap. The melt's height is fixed by an assumed volume for each oxide, which the added thickness mostly repeats.", "note": "This is one small glass. Its step scatters from glass to glass by 0.6 to 1.2 V, depending on the layer, so only the mean of many is a prediction. A state's shares are as the DFT code divides it among the atoms, and another division would give other shares.", "zero_of_the_shifts": "The blank only adds HfO₂ to HfO₂, which should shift nothing, yet its vacuum step lies 0.41 ± 0.05 V from that of the stack with no layer, for an unknown cause. So the zero of these shifts is unsure by about that much, and those from the blank were mostly more negative than the measured ones.", "threshold_shift_of_all_cells_V": {"mean": -0.515, "standard_error": 0.069, "cells": 127, "mean_from_the_stack_with_no_layer": -0.105}, "r2SCAN": {"vacuum_step_hafnia_less_silica_eV": -1.296, "slab_gap_eV": 4.025, "highest_filled_state_shares": {"Si": 0.0, "O": 0.92, "Hf": 0.01, "Th": 0.07}, "lowest_empty_state_shares": {"Si": 0.0, "O": 0.4, "Hf": 0.59, "Th": 0.0}, "threshold_shift_V": -0.288, "largest_force_left_eV_per_angstrom": 0.331, "dopants": {"Th": {"effective_coordination_number": 5.87, "oxygen_bond_angstrom": 2.349, "share_of_its_oxygens_on_Si": 0.29, "share_of_its_oxygens_on_Hf": 0.53}}, "Si_O_Si_bridges": 43, "oxygens_on_one_Si": 10, "O_O_bonds": 0}, "structure_from_the_learned_potentials": {"cell_angstrom": [10.5, 10.5, 31.0], "elements": "Si Si O O O O O Si O O Si O O O Si O O O Si O O Si Si O O O O Si O O O O Si O Si O Si O Si O O O O O Si O Si Si Si O O Si Si O O O O O O Si O O O O O Si O Si Si O Si O O O O Hf O Hf Hf Hf O O O O O O Hf Hf Hf O O O Hf Hf Hf O O O O O Hf O O O O Hf Hf O O Hf O Hf O O O Hf Hf O O O Hf Hf O O Hf O Hf Hf O Hf O Hf O O O O O O O O O O O O O O O Th O Th O Th Th O O O O Th Th O O O O Th Th O Th O O O Th Th O O O O O O O Th", "tags": "000111010100000011001001000110110001111011011111100000000101101100010110222122122112112112122112112122221111222212121212121111222122111111112222111111111111111111111111111111111111", "positions_angstrom": [[7.484, 8.54, 6.046], [7.099, 0.85, 6.034], [1.597, 6.34, 5.703], [5.529, 10.465, 11.941], [3.79, 2.578, 15.236], [7.59, 9.291, 10.953], [4.735, 9.194, 8.712], [2.622, 8.575, 11.655], [6.748, 2.186, 5.168], [9.899, 9.584, 11.861], [2.865, 2.581, 6.171], [6.34, 3.605, 7.278], [8.898, 7.745, 6.092], [1.711, 3.65, 5.734], [1.023, 4.974, 6.345], [5.766, 0.5, 6.934], [2.838, 5.207, 12.1], [6.521, 6.277, 11.886], [5.43, 6.338, 5.809], [4.28, 2.982, 5.531], [7.817, 4.07, 11.985], [6.027, 9.98, 8.184], [9.657, 0.68, 7.864], [9.784, 2.558, 11.164], [5.428, 6.012, 7.425], [2.886, 7.628, 7.66], [1.308, 4.886, 7.947], [3.652, 3.966, 11.426], [1.112, 6.09, 10.344], [9.919, 5.189, 6.153], [6.513, 0.462, 9.405], [0.329, 5.144, 12.778], [6.574, 5.019, 8.061], [10.076, 2.051, 8.659], [5.82, 3.424, 5.738], [1.654, 1.185, 14.364], [6.783, 0.225, 10.985], [3.217, 2.714, 12.36], [1.412, 5.983, 11.936], [6.456, 7.503, 5.38], [3.588, 4.175, 9.779], [9.626, 4.71, 9.587], [7.07, 8.876, 7.594], [2.799, 0.598, 17.183], [6.54, 4.835, 11.259], [6.569, 4.784, 9.643], [8.589, 2.62, 12.221], [2.364, 10.246, 13.987], [9.201, 9.115, 10.494], [3.097, 2.569, 7.77], [2.08, 8.963, 5.574], [1.762, 10.338, 6.405], [2.645, 7.499, 6.056], [8.332, 1.097, 7.054], [2.472, 10.2, 7.848], [7.482, 9.965, 5.234], [10.321, 6.966, 8.104], [2.476, 8.745, 10.039], [4.007, 6.961, 5.366], [10.208, 6.286, 9.589], [2.248, 9.964, 12.394], [2.395, 1.121, 5.65], [9.454, 10.028, 9.102], [1.371, 3.219, 9.893], [0.201, 0.15, 6.734], [9.241, 6.435, 6.983], [7.943, 5.784, 7.674], [10.265, 3.192, 9.785], [3.154, 8.936, 8.582], [9.351, 7.476, 10.325], [2.379, 3.755, 8.758], [5.884, 4.93, 5.082], [5.533, 4.248, 23.902], [5.536, 7.749, 23.895], [8.061, 0.755, 24.096], [8.02, 9.598, 20.4], [8.058, 7.753, 24.093], [4.277, 0.748, 25.479], [7.941, 2.455, 19.927], [9.527, 4.251, 25.491], [2.807, 7.745, 24.086], [3.858, 3.681, 20.963], [8.218, 4.381, 16.409], [0.286, 0.761, 23.898], [6.798, 5.974, 22.303], [1.001, 4.488, 19.981], [4.278, 4.246, 25.485], [5.496, 4.368, 21.738], [9.822, 8.155, 17.968], [5.567, 2.5, 25.859], [3.144, 5.315, 18.385], [0.282, 4.249, 23.908], [9.527, 7.752, 25.48], [6.884, 4.892, 17.852], [0.216, 4.311, 21.804], [3.127, 2.494, 25.914], [1.296, 9.462, 22.29], [6.492, 2.591, 22.041], [0.318, 9.503, 25.842], [6.82, 0.715, 20.073], [1.695, 9.499, 24.375], [0.285, 7.747, 23.897], [2.811, 0.752, 24.089], [3.128, 9.496, 25.9], [6.716, 2.674, 14.531], [0.549, 0.747, 21.637], [2.804, 5.45, 20.272], [0.564, 6.657, 17.712], [8.377, 6.006, 25.913], [9.53, 0.752, 25.483], [5.538, 0.759, 23.9], [1.691, 2.499, 24.388], [8.882, 8.098, 16.204], [5.566, 9.5, 25.847], [4.325, 9.194, 21.043], [6.943, 6.001, 24.384], [0.985, 0.624, 16.325], [8.058, 4.252, 24.105], [9.246, 2.664, 18.464], [3.128, 6.001, 25.911], [5.552, 7.811, 21.771], [6.946, 9.503, 24.383], [9.504, 0.417, 15.748], [1.333, 9.374, 14.938], [8.139, 5.962, 20.658], [6.775, 9.548, 22.199], [4.276, 7.746, 25.474], [1.69, 5.996, 24.387], [8.38, 9.502, 25.911], [0.674, 7.653, 21.616], [0.317, 6.003, 25.859], [6.943, 2.502, 24.39], [8.913, 3.868, 21.084], [1.2, 2.548, 22.24], [9.778, 8.434, 20.301], [2.037, 7.454, 20.182], [4.449, 6.203, 21.285], [6.268, 6.721, 17.475], [2.826, 5.245, 15.114], [9.706, 6.195, 21.829], [8.379, 2.501, 25.918], [5.566, 6.0, 25.851], [0.319, 2.498, 25.862], [2.807, 4.248, 24.102], [6.683, 4.546, 20.002], [4.07, 8.013, 12.004], [0.637, 9.62, 17.773], [5.018, 0.838, 21.42], [4.295, 0.96, 19.357], [4.466, 2.171, 17.403], [5.476, 7.52, 14.999], [7.967, 1.998, 16.198], [6.543, 8.861, 16.562], [8.021, 9.306, 18.425], [8.524, 7.22, 13.564], [8.69, 5.871, 18.741], [3.945, 10.237, 14.326], [5.025, 1.648, 13.658], [0.042, 4.54, 17.693], [9.214, 0.818, 20.854], [4.29, 8.532, 17.542], [0.078, 4.943, 15.394], [1.655, 5.851, 22.236], [8.847, 5.158, 14.159], [1.764, 3.574, 14.354], [5.217, 4.368, 16.897], [9.515, 9.126, 14.1], [5.258, 3.951, 11.75], [6.73, 2.714, 18.206], [7.047, 7.7, 20.419], [4.02, 6.357, 16.562], [6.028, 8.195, 12.934], [0.883, 2.646, 16.485], [1.546, 7.536, 12.357], [7.548, 1.443, 11.778], [5.999, 0.763, 16.441], [9.216, 2.779, 13.701], [7.279, 9.631, 14.374], [1.719, 0.542, 20.152], [2.852, 9.562, 18.952]]}, "structure_after_r2SCAN": {"cell_angstrom": [10.5, 10.5, 31.0], "elements": "Si Si O O O O O Si O O Si O O O Si O O O Si O O Si Si O O O O Si O O O O Si O Si O Si O Si O O O O O Si O Si Si Si O O Si Si O O O O O O Si O O O O O Si O Si Si O Si O O O O Hf O Hf Hf Hf O O O O O O Hf Hf Hf O O O Hf Hf Hf O O O O O Hf O O O O Hf Hf O O Hf O Hf O O O Hf Hf O O O Hf Hf O O Hf O Hf Hf O Hf O Hf O O O O O O O O O O O O O O O Th O Th O Th Th O O O O Th Th O O O O Th Th O Th O O O Th Th O O O O O O O Th", "tags": "000111010100000011001001000110110001111011011111100000000101101100010110222122122112112112122112112122221111222212121212121111222122111111112222111111111111111111111111111111111111", "positions_angstrom": [[7.484, 8.54, 6.046], [7.099, 0.85, 6.034], [1.597, 6.34, 5.703], [5.536, 10.496, 11.803], [3.852, 2.92, 14.933], [7.636, 9.303, 10.879], [4.735, 9.194, 8.712], [2.667, 8.669, 11.638], [6.748, 2.186, 5.168], [9.958, 9.691, 11.789], [2.865, 2.581, 6.171], [6.34, 3.605, 7.278], [8.898, 7.745, 6.092], [1.711, 3.65, 5.734], [1.023, 4.974, 6.345], [5.766, 0.5, 6.934], [2.856, 5.227, 12.109], [6.668, 6.163, 12.095], [5.43, 6.338, 5.809], [4.28, 2.982, 5.531], [7.886, 4.021, 11.746], [6.027, 9.98, 8.184], [9.657, 0.68, 7.864], [9.875, 2.52, 11.152], [5.428, 6.012, 7.425], [2.886, 7.628, 7.66], [1.308, 4.886, 7.947], [3.651, 3.992, 11.352], [1.21, 6.159, 10.274], [9.919, 5.189, 6.153], [6.56, 0.498, 9.341], [0.326, 5.292, 12.663], [6.574, 5.019, 8.061], [10.076, 2.051, 8.659], [5.82, 3.424, 5.738], [1.626, 1.381, 14.248], [6.827, 0.237, 10.907], [3.198, 2.706, 12.19], [1.473, 6.084, 11.868], [6.456, 7.503, 5.38], [3.595, 4.272, 9.722], [9.694, 4.72, 9.607], [7.07, 8.876, 7.594], [2.879, 0.8, 16.95], [6.559, 4.832, 11.248], [6.524, 4.922, 9.646], [8.632, 2.609, 12.149], [2.351, 10.431, 13.941], [9.263, 9.136, 10.468], [3.097, 2.569, 7.77], [2.08, 8.963, 5.574], [1.762, 10.338, 6.405], [2.645, 7.499, 6.056], [8.332, 1.097, 7.054], [2.472, 10.2, 7.848], [7.482, 9.965, 5.234], [10.321, 6.966, 8.104], [2.462, 8.797, 10.028], [4.007, 6.961, 5.366], [10.259, 6.297, 9.588], [2.274, 10.058, 12.363], [2.395, 1.121, 5.65], [9.472, 10.008, 9.052], [1.417, 3.206, 9.868], [0.201, 0.15, 6.734], [9.241, 6.435, 6.983], [7.943, 5.784, 7.674], [10.312, 3.187, 9.778], [3.154, 8.936, 8.582], [9.414, 7.487, 10.345], [2.394, 3.776, 8.735], [5.884, 4.93, 5.082], [5.429, 4.776, 23.6], [5.431, 8.276, 23.593], [7.957, 1.282, 23.794], [7.986, 10.149, 20.102], [7.954, 8.28, 23.791], [4.173, 1.276, 25.177], [8.036, 2.957, 19.488], [9.422, 4.778, 25.189], [2.703, 8.273, 23.784], [3.878, 4.153, 20.638], [7.762, 4.907, 15.829], [0.182, 1.289, 23.596], [6.766, 6.511, 21.988], [0.966, 4.916, 19.762], [4.174, 4.774, 25.183], [5.523, 4.889, 21.406], [9.779, 8.454, 17.783], [5.462, 3.028, 25.557], [2.901, 5.764, 18.188], [0.178, 4.776, 23.606], [9.423, 8.279, 25.178], [6.824, 5.377, 17.498], [0.08, 4.811, 21.524], [3.023, 3.022, 25.612], [1.172, 9.961, 21.977], [6.392, 3.122, 21.842], [0.214, 10.03, 25.54], [6.862, 1.314, 19.892], [1.591, 10.026, 24.073], [0.18, 8.275, 23.595], [2.707, 1.279, 23.787], [3.024, 10.024, 25.598], [6.794, 2.963, 14.078], [0.594, 1.286, 21.315], [2.744, 5.909, 20.102], [0.647, 7.202, 17.181], [8.273, 6.534, 25.611], [9.426, 1.28, 25.181], [5.433, 1.286, 23.598], [1.587, 3.026, 24.086], [8.787, 8.579, 16.079], [5.462, 10.027, 25.545], [4.271, 9.71, 20.801], [6.839, 6.528, 24.082], [0.999, 0.931, 16.278], [7.954, 4.779, 23.803], [9.292, 3.26, 17.99], [3.024, 6.529, 25.609], [5.517, 8.331, 21.475], [6.841, 10.03, 24.081], [9.544, 0.833, 15.607], [1.321, 9.593, 14.916], [8.101, 6.552, 20.272], [6.738, 10.044, 21.914], [4.171, 8.273, 25.172], [1.586, 6.523, 24.085], [8.275, 10.029, 25.609], [0.568, 8.139, 21.354], [0.213, 6.531, 25.557], [6.838, 3.03, 24.088], [8.844, 4.341, 20.734], [1.127, 3.09, 21.978], [9.654, 8.824, 20.04], [1.922, 7.904, 19.916], [4.388, 6.712, 21.031], [6.197, 7.206, 17.294], [2.378, 5.46, 15.353], [9.609, 6.672, 21.548], [8.275, 3.028, 25.616], [5.462, 6.527, 25.549], [0.214, 3.026, 25.56], [2.703, 4.775, 23.8], [6.684, 5.103, 19.664], [4.123, 8.085, 11.917], [0.594, 10.04, 17.76], [4.942, 1.404, 21.094], [4.43, 1.287, 18.991], [4.375, 2.571, 17.115], [5.362, 7.828, 14.863], [8.007, 2.496, 15.876], [6.428, 9.313, 16.43], [7.938, 9.865, 18.172], [8.498, 7.543, 13.529], [8.775, 6.482, 18.392], [3.921, 10.433, 14.296], [5.108, 1.726, 13.527], [0.495, 5.005, 17.376], [9.344, 1.313, 20.368], [4.187, 8.85, 17.366], [-0.218, 4.732, 15.24], [1.57, 6.35, 21.956], [8.723, 5.377, 13.797], [1.734, 3.715, 14.196], [5.025, 4.863, 16.819], [9.483, 9.471, 14.068], [5.256, 3.979, 11.691], [6.737, 3.177, 17.868], [6.968, 8.243, 20.086], [3.872, 6.774, 16.343], [6.088, 8.294, 12.859], [1.329, 2.939, 16.485], [1.625, 7.607, 12.348], [7.614, 1.42, 11.703], [5.983, 1.23, 16.071], [9.263, 2.825, 13.602], [7.184, 9.917, 14.19], [2.021, 1.16, 20.077], [2.844, 9.949, 18.788]]}, "run_times": ["melt and quench of 2 cells with the learned potential PET-MAD, 64 runs (180 atoms): 2,198 to 5,347 s each on 4 vCPUs (AMD EPYC, Intel Xeon).", "r²SCAN relaxation, 127 runs (180 atoms): 214 to 1,680 s each on 16 vCPUs (AMD EPYC, Intel Xeon).", "HSE06 single point, 4 runs (180 atoms): 546 to 1,137 s each on 16 vCPUs (AMD EPYC, Intel Xeon)."]}